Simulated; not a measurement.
{"formula": "Na2CaPbF8", "space_group": "Pmmm", "property": "band gap", "method": {"name": "HSE06, without phonons or spin–orbit coupling, but for the values that name the coupling", "program": "dft", "known_error": "In our tests on 150 semiconductors to which it gave 1 to 4 eV, HSE06 missed the measured gap by 0.3 eV on average, and was up to about 1 eV too narrow in ionic ones."}, "notes": ["The change that spin–orbit coupling makes to the gap is from HSE06 made self-consistent with it.", "Coordinates of k are in the reciprocal axes of the conventional cell."], "structure": {"cell": {"a": 3.785, "b": 5.465, "c": 7.589}, "sites": [["Na", "2q", 0, 0, 0.2343], ["Ca", "1f", 0.5, 0.5, 0], ["Pb", "1h", 0.5, 0.5, 0.5], ["F", "2m", 0, 0.2586, 0], ["F", "2n", 0, 0.2753, 0.5], ["F", "4v", 0.5, 0.2672, 0.2758]], "relaxed_in": "r²SCAN", "starting_structure": "a calculated one from the Alexandria database"}, "values": {"band_gap_eV": 3.11, "gap_type": "direct", "valence_top_at": "Γ", "conduction_bottom_at": "Γ", "least_direct_gap_eV": 3.11, "band_gap_with_spin_orbit_eV": 3.14, "least_direct_gap_with_spin_orbit_eV": 3.14}, "ground_state": {"method": "r²SCAN", "program": "dft", "energy_above_hull_meV_per_atom": 47, "band_gap_eV": 1.82, "band_gap_with_spin_orbit_eV": 1.85, "magnetic_order": "none"}, "notes_on_the_results": {"notes": ["The valence bands are as high at the zone-boundary point k = (0, 0, 0.5), to within 0.01 eV."]}, "run_times": {"this_property": ["HSE06 single point with band energies, 2 runs (12 atoms, bands at 1 k-point): 12 s (45 k-points) and 13 s (72 k-points) on 16 vCPUs (Intel Xeon).", "HSE06+SOC single point with band energies (12 atoms, 45 k-points, bands at 1 k-point): 40 s on 16 vCPUs (Intel Xeon).", "Together these used 17 vCPU-minutes."]}}